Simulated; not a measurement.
{"formula": "Na3LiTh2Te6", "space_group": "C2/m", "property": "relaxed structure and formation energy", "method": {"name": "r²SCAN+rVV10", "program": "our DFT code"}, "notes": ["A learned potential took the relaxation's first steps, and DFT finished it. No distortion of lower symmetry was looked for, except any that an order of spins or orbitals brings, so the crystal may be unstable against one.", "The values with spin–orbit coupling rest on a further run, with no atom moved. All the others leave it out. In our tests on ThN and ThTe, the coupling raised the formation energy by 0.01 eV per atom in our DFT code, but by 0.06 and 0.03 in VASP.", "The hull is built from a list of measured and predicted phases of these elements, in the same method. Most of those were relaxed by a learned potential and then loosely by DFT, which in a few left the potential's cell as it was.", "In our tests the cohesive energies of Th to Cm missed by up to 1 eV per atom.", "A label such as Na1 counts that element's sites, in the structure's order.", "The formation energy is relative to bcc Na, bcc Li, fcc Th and trigonal Te.", "Our list of phases has no other structure of this formula, so none was compared.", "Thorium has no stable isotope, so this crystal is radioactive.", "The gap in r²SCAN+rVV10 is typically 20 to 30% too narrow, by our tests.", "With spin–orbit coupling a gap in r²SCAN+rVV10 is usually too narrow, so it needn't be nearer the real one than the gap without."], "values": {"formation_energy_eV_per_atom": -1.334, "energy_above_hull_meV_per_atom": 6, "cohesive_energy_eV_per_atom": 4.06, "band_gap_eV": 1.93, "gap_is_direct": true, "least_direct_gap_eV": 1.93, "density_g_per_cm3": 5.62, "volume_Å3_per_atom": 32.15, "magnetic_order": "none", "formation_energy_with_spin_orbit_eV_per_atom": -1.331, "band_gap_with_spin_orbit_eV": 1.74, "least_direct_gap_with_spin_orbit_eV": 1.86, "dimensions_of_bonding": 3, "is_polar": false, "nearest_neighbours_Å": {"Th–Te": 3.12, "Li–Te": 3.14, "Na–Te": 3.21}, "neighbours": {"Na1": "6 Te (2 at 3.21 and 4 at 3.23 Å) [NaTe₆ octahedron]", "Na2": "6 Te (2 at 3.22, 2 at 3.23 and 2 at 3.24 Å) [NaTe₆ octahedron]", "Li": "6 Te (4 at 3.14 and 2 at 3.15 Å) [LiTe₆ octahedron]", "Th": "6 Te (2 at 3.12 and 4 at 3.13 Å) [ThTe₆ octahedron]", "Te1": "2 Th at 3.13 Å, 1 Li at 3.15 Å and 3 Na (1 at 3.21 and 2 at 3.23 Å)", "Te2": "2 Th at 3.12 and 3.13 Å, 1 Li at 3.14 Å and 3 Na (1 at 3.22, 1 at 3.23 and 1 at 3.24 Å)"}, "lowest_mixture_of_other_formulas": [{"formula": "Na2ThTe3", "space_group": "C2/m", "share_of_atoms": 0.75, "formation_energy_eV_per_atom": -1.354, "structure_is_from": "Alexandria"}, {"formula": "Li2Te", "space_group": "Fm-3m", "share_of_atoms": 0.125, "formation_energy_eV_per_atom": -1.178, "structure_is_from": "the Materials Project"}, {"formula": "ThTe2", "space_group": "Pnma", "share_of_atoms": 0.125, "formation_energy_eV_per_atom": -1.425, "structure_is_by_analogy": true}], "energy_above_that_mixture_meV_per_atom": 6}, "structure": {"cell": {"a": 7.774, "b": 13.458, "c": 7.817, "beta": 109.37}, "sites": [["Na", "2a", 0, 0, 0], ["Na", "4g", 0, 0.3335, 0], ["Li", "2d", 0, 0.5, 0.5], ["Th", "4h", 0, 0.1668, 0.5], ["Te", "4i", 0.2445, 0, 0.7397], ["Te", "8j", 0.2467, 0.3327, 0.738]], "relaxed_in": "r²SCAN+rVV10", "before_relaxation": {"source": "a calculated one from the Alexandria database", "space_group": "C2/m", "cell": {"a": 7.833, "b": 13.561, "c": 7.926, "beta": 109.3}, "sites": [["Na", "2a", 0, 0, 0], ["Na", "4g", 0, 0.3328, 0], ["Li", "2d", 0, 0.5, 0.5], ["Th", "4h", 0, 0.1666, 0.5], ["Te", "4i", 0.2423, 0, 0.7362], ["Te", "8j", 0.2456, 0.3323, 0.7336]]}}, "notes_on_the_results": {"notes": ["Through its 6 Te, each Na shares edges with 6 Na, 2 Li and 4 Th, and corners with 2 Li and 4 Th. Through its 6 Te, Li shares edges with 6 Na and 6 Th, and corners with 6 Na. Through its 6 Te, Th shares edges with 6 Na, 3 Li and 3 Th, and corners with 6 Na.", "No moments survive from a start with parallel spins.", "The band gap is direct, at the zone-boundary point k = (0, 1, 0). Here k is in the reciprocal axes of the conventional cell."], "on_the_method": {"known_error": "On compounds with a large volume per atom in our tests, it missed measured formation enthalpies by 0.06 eV per atom and volumes by 1.7% on average. Its competing phases and elements may have used any of our builds. Put on one zero, their energies agreed within 0.13 meV per atom in nine of ten, but about one magnetic run in fifty ended in another state."}}, "run_times": {"relaxation_and_ground_state": ["The learned potential PET-MAD, first guess at the structure, which DFT may not use (12 atoms): 11 s on 4 vCPUs (AMD EPYC).", "Our DFT code, r²SCAN+rVV10 single point, 2 runs (12 atoms, 3×3×3 k-mesh): 19 s and 30 s (spin-polarised) on 4 vCPUs (Intel Xeon).", "Our DFT code, r²SCAN+rVV10 relaxation, 2 runs (12 atoms): 10 s (96 k-points, 2 steps) and 15 s (3×3×3 k-mesh, 6 steps) on 16 vCPUs (Intel Xeon).", "Our DFT code, r²SCAN+rVV10 single point with band energies, 2 runs (12 atoms, 3×3×3 k-mesh): 9 s (bands at 38 k-points) and 19 s (bands at 80 k-points) on 16 vCPUs (Intel Xeon).", "Our DFT code, r²SCAN+rVV10+SOC single point with band energies, 2 runs (12 atoms, 3×3×3 k-mesh): 23 s (bands at 9 k-points) and 25 s (with a search for the band edges over many further k-points) on 16 vCPUs (Intel Xeon).", "Together these used 31 vCPU-minutes."]}}